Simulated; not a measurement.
{"property": "core-level binding energies and their shifts (XPS)", "surface": "Ru(0001), with a quarter layer of O in hcp hollows (2×2)", "species": "O3 (ozone), adsorbed whole. 1 of its O is bonded to 1 Ru of the surface; 1 of its O is bonded to 2 Ru of the surface.", "structure_from": "r²SCAN+rVV10 in our DFT code relaxed it, after a search with a learned potential. It's the lowest structure found in which the adsorbate stays whole, but the search also met a lower product of a reaction. In that functional it lies at -3.67 eV from the clean slab and the free adsorbate.", "series": ["Core levels after adsorption of oxidants on Ru(0001), with a quarter layer of O in hcp hollows (2×2), changing the oxidant", "Core levels after adsorption of O3 on metals with adsorbed O, changing the metal, with its usual cover of O", "Core levels after adsorption of O3 on the metals, nitrides and oxides that meet in selective deposition, changing the surface", "Core levels after adsorption of O3 on Ru(0001), changing how the surface is ended"], "slab": "The slab was cut from the bulk crystal, with 4 atomic layers. The lowest 2 are held at the bulk's places. Here its cell has 64 Ru and 7 O in all, on 1.01 nm², which makes 0.99 of the added species per nm².", "definition": "A binding energy is the energy that takes one electron out of that atom's core shell, with the other electrons relaxed and the nuclei held, as in the main line of an X-ray photoelectron spectrum (XPS). It counts from the Fermi level. For a shift from a gas, the clean face's work function is added. A shift is this line less the other, so that a positive one is a higher binding energy. Its initial-state part is the change in the depth of the shell's Kohn–Sham level without a hole, and its final-state part is the rest, which is negative where the hole is better screened. Satellites, multiplets and vibrations are left out.", "method": "Plane-wave PAW DFT in VASP 6.6.1, in r²SCAN, RPBE and PBEsol, all on that one structure, with a cutoff of 450 eV, real-space projectors, Gaussian smearing of 0.15 eV, a shifted 3×3 mesh, and the Coulomb kernel cut off across the vacuum. The PAW files are Ru and O. Each energy is the difference of two self-consistent total energies, with and without the hole (ΔSCF). The hole is spherical and has no spin, and the rest of the core is frozen. The runs have no spin. The electron goes to the Fermi level. Our own classical correction, for a charge and its mirror image with the calculated dipole, takes out the repulsion of the hole's periodic images. Charges are Bader's, from critic2, and count the hole's own. They're only a rough guide to a shift, since a hole makes its atom's basin swell, and the border between two atoms of one element moves easily. So a species' gain of Bader electrons overstates what the hole draws from the slab, most of all where its atom is bonded to the surface. A bond here is a distance within about 0.4 Å of the sum of two covalent radii.", "scale": "The calculation gives only differences, so each functional is made to match one measured line of each element, which no shift depends on: O 1s at 539.9 eV in H2O gas (as given by Ozaki et al., 2016); Ru 3d5/2 at 280 eV from the Fermi level in ruthenium (as given by the X-Ray Data Booklet).", "known_errors": "Our lab check was on faces of metals, clean and with atoms or small molecules. r²SCAN missed 19 measured shifts of the substrate's own top atoms by 0.07 eV on average, or 20% of their mean size (RPBE by 0.06 eV and PBEsol by 0.06 eV), and by 0.1 at most, and had the right sign in 15 of the 15 of 0.2 eV or more. It missed 34 binding energies by 0.20 eV on average, or 0.05% (RPBE by 0.26 eV and PBEsol by 0.27 eV), and by 0.7 at most. In a change of those from one species or surface to another it missed by 0.29 eV, or 23% of the changes' mean size. That met our own marks. On the molecules by which we chose the PAW files, r²SCAN's shifts differed on average from those of all-electron PySCF, whose whole core relaxes, by 0.03 eV for O (2%; 8 molecules; 0.05 eV in the final-state part alone) and 0.34 eV for Ru (5%; 3 molecules; 0.07 eV in the final-state part alone). In tests on Al, Cu or Ru, a line moved by 0.02 eV on average and 0.07 at most with the holes twice as far apart, at the same coverage (6 holes, in PBEsol); by 0.01 eV on average and 0.02 at most with a finer k-mesh (6 holes, in PBEsol); by 0.04 eV on average and 0.14 at most with a cutoff of 600 eV and exact projectors (6 holes, in r²SCAN). At the top of a tall species the holes' distance moved one by 0.11 eV. No thicker slab of a metal was tested. No shift of a surface species from a free molecule was checked against measurements, and such a one also has the error of the face's vacuum level. The lines are for this coverage, and include the field of the species in the other cells. In three PBEsol tests outside metals, a quarter of the coverage moved a line by 0.14 to 0.37 eV, or 14 to 27% of the species' change to the vacuum level. A line also depends on its structure: bonds 0.02 Å shorter moved one molecule's Hf 4f by 0.22 eV.", "substrate": {"about": "Its own lines are of a hole in a supercell of 96 atoms of the bulk crystal, at the slab's calculated lattice. The scales' crystals have lattices of their own, so even a pure metal's line can differ a little from the one that sets its scale.", "binding_energy_eV": {"Ru 3d5/2": {"r²SCAN": 279.99, "RPBE": 280.0, "PBEsol": 279.99}}, "clean_face's_work_function_eV": {"r²SCAN": 5.21, "RPBE": 5.02, "PBEsol": 5.3}, "work_function_with_the_species_in_r²SCAN_eV": 5.59}, "lines": [{"line": "O 1s", "atom": "O1", "which_is": "O in O3, bonded to O, and to 2 Ru of the surface", "atoms_like_it_with_itself": 1, "bond_lengths_ang": {"O": [1.47], "surface Ru": [2.09, 2.09]}, "height_over_the_clean_face's_outermost_heavy_atom_ang": 0.6, "binding_energy_eV": {"r²SCAN": 531.15, "RPBE": 531.21, "PBEsol": 531.43}, "shifts": [{"from": "free O3's O bonded to O", "eV": {"r²SCAN": -5.39, "RPBE": -5.34, "PBEsol": -5.04}, "initial-state_part_in_r²SCAN_eV": -0.44, "final-state_part_in_r²SCAN_eV": -4.95}], "in_r²SCAN": {"bader_charge_without_and_with_the_hole_e": [-0.48, -0.38], "species'_gain_of_bader_electrons_with_the_hole": 0.83, "correction_for_the_hole's_images_already_included_eV": 0.0}}, {"line": "O 1s", "atom": "O2", "which_is": "O in O3, bonded to O, and to Ru of the surface", "atoms_like_it_with_itself": 1, "bond_lengths_ang": {"O": [1.38], "surface Ru": [1.95]}, "height_over_the_clean_face's_outermost_heavy_atom_ang": 0.8, "binding_energy_eV": {"r²SCAN": 530.83, "RPBE": 530.92, "PBEsol": 531.12}, "shifts": [{"from": "free O3's O bonded to O", "eV": {"r²SCAN": -5.71, "RPBE": -5.63, "PBEsol": -5.35}, "initial-state_part_in_r²SCAN_eV": -0.81, "final-state_part_in_r²SCAN_eV": -4.9}], "in_r²SCAN": {"bader_charge_without_and_with_the_hole_e": [-0.4, -0.29], "species'_gain_of_bader_electrons_with_the_hole": 0.77, "correction_for_the_hole's_images_already_included_eV": 0.0}}, {"line": "O 1s", "atom": "O3", "which_is": "O in O3, bonded to 2 O", "atoms_like_it_with_itself": 1, "bond_lengths_ang": {"O": [1.38, 1.47]}, "height_over_the_clean_face's_outermost_heavy_atom_ang": 1.5, "binding_energy_eV": {"r²SCAN": 532.22, "RPBE": 532.24, "PBEsol": 532.38}, "shifts": [{"from": "free O3's O bonded to 2 O", "eV": {"r²SCAN": -9.86, "RPBE": -9.77, "PBEsol": -9.56}, "initial-state_part_in_r²SCAN_eV": -4.36, "final-state_part_in_r²SCAN_eV": -5.5}], "in_r²SCAN": {"bader_charge_without_and_with_the_hole_e": [0.01, -0.04], "species'_gain_of_bader_electrons_with_the_hole": 0.92, "correction_for_the_hole's_images_already_included_eV": 0.0}}, {"line": "Ru 3d5/2", "atom": "Ru4", "which_is": "surface Ru bonded to O and 9 Ru, and to O of the species", "atoms_like_it_with_itself": 2, "bond_lengths_ang": {"O": [2.02], "Ru": "2.54 to 2.87", "species O": [2.09]}, "height_over_the_clean_face's_outermost_heavy_atom_ang": -1.1, "binding_energy_eV": {"r²SCAN": 280.28, "RPBE": 280.26, "PBEsol": 280.27}, "shifts": [{"from": "the substrate's own line", "eV": {"r²SCAN": 0.29, "RPBE": 0.27, "PBEsol": 0.28}, "initial-state_part_in_r²SCAN_eV": 0.32, "final-state_part_in_r²SCAN_eV": -0.03}], "in_r²SCAN": {"bader_charge_without_and_with_the_hole_e": [0.42, 0.09], "correction_for_the_hole's_images_already_included_eV": 0.0}}, {"line": "Ru 3d5/2", "atom": "Ru5", "which_is": "surface Ru bonded to 9 Ru, and to O of the species", "atoms_like_it_with_itself": 1, "bond_lengths_ang": {"Ru": "2.59 to 2.72", "species O": [1.95]}, "height_over_the_clean_face's_outermost_heavy_atom_ang": -1.2, "binding_energy_eV": {"r²SCAN": 279.92, "RPBE": 279.94, "PBEsol": 279.96}, "shifts": [{"from": "the substrate's own line", "eV": {"r²SCAN": -0.07, "RPBE": -0.06, "PBEsol": -0.04}, "initial-state_part_in_r²SCAN_eV": -0.03, "final-state_part_in_r²SCAN_eV": -0.04}], "in_r²SCAN": {"bader_charge_without_and_with_the_hole_e": [0.26, -0.06], "correction_for_the_hole's_images_already_included_eV": 0.0}}], "agreement_of_the_functionals": {"shifts_whose_sign_they_agree_on": 4, "shifts_whose_sign_they_disagree_on": 0, "other_shifts_within_0.1_eV_of_zero_in_one_or_more": 1, "their_mean_span": "0.21 eV, or 5% of the shifts' mean size"}, "clean_face's_top_atoms'_binding_energies_in_r²SCAN_eV": ["O bonded to 3 Ru, 0.0 Å deep: 530.12", "Ru bonded to O and 9 Ru, 1.1 Å deep: 280.10", "Ru bonded to 9 Ru, 1.2 Å deep: 279.49", "Ru bonded to 12 Ru, 3.2 Å deep: 280.20"], "structure": {"about": "In Å, with z along the outward normal. The atoms with lines are numbered, and the rest of the species and the slab's nearest atoms follow.", "cell_ang": [[10.788, 0.0, 0.0], [-5.394, 9.343, 0.0], [0.0, 0.0, 19.0]], "atoms": ["O1 0.00 0.00 0.00", "O2 -2.03 -1.21 0.20", "O3 -1.02 -0.57 0.90", "Ru4 0.57 -1.14 -1.65", "Ru5 -2.15 -1.24 -1.74", "O 0.57 -2.85 -0.57", "Ru -0.69 1.06 -1.66", "Ru -2.13 -2.81 -3.80", "Ru -3.50 -0.44 -3.80", "Ru -0.76 -0.45 -3.79", "Ru 1.89 1.09 -1.75", "Ru 1.89 -0.45 -3.80", "Ru 3.27 -1.23 -1.79", "Ru -3.40 -3.62 -1.71", "Ru -4.84 -1.14 -1.71", "Ru -3.57 1.07 -1.72", "Ru -0.86 -3.63 -1.71", "Ru 0.58 -2.79 -3.84", "Ru 2.00 -3.62 -1.70", "O -2.18 1.91 -0.57", "O -4.82 -2.79 -0.58"]}, "run_times": ["the ground state of a slab in VASP, in PBEsol and then RPBE and then r²SCAN (71 atoms): 1,370 s on 16 vCPUs (Intel Xeon).", "a core hole of a slab in VASP, in PBEsol and then RPBE and then r²SCAN, 5 runs (71 atoms): 1,066 to 1,693 s each on 16 vCPUs (AMD EPYC)."]}